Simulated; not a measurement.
{"formula": "BaO", "space_group": "Fm-3m", "property": "a first look at the phonon spectrum and its stability", "method": {"name": "harmonic phonons in a learned potential, starting from the crystal as relaxed in r²SCAN", "program": "the learned potential PET-MAD", "settings": {"potential": "PET-MAD"}, "run_in": "PET-MAD", "by_quantity": ["standard entropy: PET-MAD, harmonic, on a structure that the potential relaxed and DFT didn't, at 298 K", "heat capacity: PET-MAD, harmonic, at constant volume, on a structure that the potential relaxed and DFT didn't, at 298 K", "highest phonon at Γ without LO–TO splitting: PET-MAD, harmonic, on a structure that the potential relaxed and DFT didn't"], "in_general": "The potential, and not DFT, relaxes the crystal. Force constants come from moving each atom in a supercell. A potential has no electric fields or spins, so the LO–TO splitting is missing. In PET-MAD, 14 of 217 non-magnetic crystals known at room temperature have imaginary modes, and nine in ten of the stable ones' entropies lie within 8% of measured ones (CRC Handbook; Robie and Hemingway, 1995). The potential gives the forces, and no DFT is run. Our own scripts relax the crystal, and find the force constants and frequencies at the calculated wavevectors. phonopy interpolates, and the scripts sum over its modes."}, "notes": ["Harmonic phonons in the learned potential PET-MAD, which learned r²SCAN, from moving each atom in a supercell at least 19 Å across. The potential itself relaxed the crystal, to 21.27 Å³ per atom, and every value here is for that structure, which DFT didn't relax. The potential has no electric fields, so a polar insulator's LO–TO splitting is missing, and the top of its spectrum may be too low.", "Dispersion: every mode's frequency in cm⁻¹ along three lines from Γ, in the reciprocal axes of the conventional cell, up to the wave that doubles the primitive cell. A point with * is interpolated."], "structure": {"cell": {"a": 5.544}, "sites": [["Ba", "4a", 0, 0, 0], ["O", "4b", 0.5, 0.5, 0.5]], "relaxed_in": "r²SCAN", "starting_structure": "a measured one from the Crystallography Open Database"}, "values": {"has_no_imaginary_phonon_by_a_learned_potential": true, "lowest_optical_phonon_at_Γ_(negative_if_imaginary)_by_a_learned_potential_in_cm⁻¹": 121, "highest_phonon_at_Γ_without_the_LO_shift_by_a_learned_potential_in_cm⁻¹": 121, "lowest_phonon_among_the_waves_that_double_the_cell_(negative_if_imaginary)_by_a_learned_potential_in_cm⁻¹": 61, "most_imaginary_phonon_(negative_or_0_if_there_is_none)_by_a_learned_potential_in_cm⁻¹": 0, "top_of_the_phonon_spectrum_by_a_learned_potential_in_cm⁻¹": 405, "mean_phonon_frequency_by_a_learned_potential_in_cm⁻¹": 161, "ratio_of_the_lowest_phonon_gap's_upper_edge_to_its_lower_(1_if_there_is_no_gap)_by_a_learned_potential": 1, "zero-point_energy_by_a_learned_potential_in_meV_per_atom": 29.9, "vibrational_entropy_at_298_K_by_a_learned_potential_in_J/(K·mol_of_atoms)": 35.9, "harmonic_heat_capacity_at_298_K_by_a_learned_potential_in_J/(K·mol_of_atoms)": 23.4}, "notes_on_the_results": {"notes": ["Stability: no mode is imaginary at the wavevectors that were calculated, and the interpolation finds none between them, though it can miss a weak instability to a uniform strain.", "At Γ the optical modes are at 121 (×3) cm⁻¹. The whole spectrum's top is 405 cm⁻¹.", "On the zone's boundary, where a wave doubles the cell, the lowest mode at each point is 61 cm⁻¹ at L and 83 cm⁻¹ at X. The softest has 100% of its kinetic energy on Ba, and moves the atoms mostly across the wavevector. Ba moves furthest.", "The spectrum has no gap wider than 6 cm⁻¹.", "The mean frequency is 161 cm⁻¹. By element it is 94 for Ba and 228 for O. At 298 K the root-mean-square displacement along one axis is 0.094 Å for Ba and 0.113 Å for O.", "The zero-point energy is 29.9 meV per atom, and the vibrational free energy, with it, is −29 meV per atom at 298 K, −170 at 600 K and −417 at 1000 K. At 298 K the entropy is 35.9 and the heat capacity at constant volume 23.4 J/(K·mol of atoms), which is 94% of 3R. These leave out anharmonicity, thermal expansion and any part of the electrons or spins.", "Along (ζ, 0, 0), ζ = 0: 0 (×3), 121 (×3); ζ = 1/4*: 44 (×2), 61, 149 (×2), 318; ζ = 1/2: 62 (×2), 109, 143 (×2), 338; ζ = 3/4*: 77 (×2), 127, 138 (×2), 265; ζ = 1: 83 (×2), 128, 140 (×2), 212.", "Along (ζ, ζ, 0), ζ = 0: as above; ζ = 1/4: 40, 51, 90, 141, 169, 391; ζ = 1/2: 60, 91, 134, 176, 208, 348; ζ = 3/4: 77, 114, 119, 181, 203, 258; ζ = 1: 83 (×2), 128, 140 (×2), 212.", "Along (ζ, ζ, ζ), ζ = 0: as above; ζ = 1/8*: 34 (×2), 59, 148 (×2), 306; ζ = 1/4*: 51 (×2), 105, 184 (×2), 400; ζ = 3/8*: 58 (×2), 150, 206 (×2), 380; ζ = 1/2: 61 (×2), 163, 215 (×2), 381."]}, "run_times": {"this_calculation": ["The learned potential PET-MAD, relaxation, and finite-displacement phonons in a supercell (256 atoms, 12 displacements): 23 s on 4 vCPUs (AMD EPYC).", "phonopy, phonon spectrum and thermal properties from given force constants (2 atoms): 3 s on 4 vCPUs (AMD EPYC).", "phonopy, phonon dispersion from given force constants (2 atoms): 2 s on 4 vCPUs (AMD EPYC).", "Together these used 1.9 vCPU-minutes."]}}